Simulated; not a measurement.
{"formula": "Mg2Pd8Bi", "space_group": "C2/m", "property": "relaxed structure and formation energy", "method": {"name": "r²SCAN", "program": "dft", "known_error": "On alloys and other crystals with few anions or none in our tests, it missed measured formation enthalpies by 0.05 eV per atom and volumes by 1.5% on average. Its competing phases and elements may have used any of our builds. Put on one zero, their energies agreed within 0.13 meV per atom in nine of ten, but about one magnetic run in fifty ended in another state."}, "notes": ["A learned potential took the relaxation's first steps, and DFT finished it. No distortion of lower symmetry was looked for, except any that an order of spins or orbitals brings, so the crystal may be unstable against one.", "The values with spin–orbit coupling rest on a further run, with no atom moved. All the others leave it out. In our tests on four compounds of Pb, formation energies lay 0.12 eV per atom below measured enthalpies on average without the coupling, and 0.03 below with it.", "The hull is built from a list of measured and predicted phases of these elements, in the same method. Most of those were relaxed by a learned potential and then loosely by DFT, which in a few left the potential's cell as it was.", "In our tests the cohesive energies of 22 transition metals missed by 0.4 eV per atom on average, and a compound carries its elements' errors in proportion.", "Without spin–orbit coupling, which lowers free atoms of Tl, Pb, Bi and Po, the cohesive energy is too high.", "The states at the Fermi level are averaged over about 0.1 eV.", "A label such as Pd1 counts that element's sites, in the structure's order.", "The formation energy is relative to hcp Mg, fcc Pd (ferromagnetic in r²SCAN, unlike the real metal; the moments lower that metal by about 10 meV per Pd atom) and rhombohedral Bi.", "Our list of phases has no other structure of this formula, so none was compared."], "structure": {"cell": {"a": 14.257, "b": 4.103, "c": 6.229, "beta": 104.86}, "sites": [["Mg", "4i", 0.279, 0, 0.3466], ["Pd", "4i", 0.0961, 0, 0.4636], ["Pd", "4i", 0.1805, 0, 0.916], ["Pd", "4i", 0.3503, 0, 0.7937], ["Pd", "4i", 0.4576, 0, 0.2754], ["Bi", "2a", 0, 0, 0]], "relaxed_in": "r²SCAN", "before_relaxation": {"source": "a calculated one from the Alexandria database", "space_group": "C2/m", "cell": {"a": 14.382, "b": 4.137, "c": 6.293, "beta": 104.78}, "sites": [["Mg", "4i", 0.2789, 0, 0.3462], ["Pd", "4i", 0.096, 0, 0.4646], ["Pd", "4i", 0.1808, 0, 0.9165], ["Pd", "4i", 0.3507, 0, 0.7935], ["Pd", "4i", 0.4577, 0, 0.2755], ["Bi", "2a", 0, 0, 0]]}}, "values": {"formation_energy_eV_per_atom": -0.407, "energy_above_hull_meV_per_atom": 26, "cohesive_energy_eV_per_atom": 3.91, "band_gap_eV": 0.0, "states_at_fermi_level_per_eV_per_atom": 0.35, "unenhanced_sommerfeld_coefficient_mJ_per_K2_per_mol_of_atoms": 0.81, "density_g_per_cm3": 10.46, "volume_Å3_per_atom": 16.01, "magnetic_order": "none", "formation_energy_with_spin_orbit_eV_per_atom": -0.384, "band_gap_with_spin_orbit_eV": 0.0, "states_at_fermi_level_with_spin_orbit_per_eV_per_atom": 0.36, "dimensions_of_bonding": 3, "is_polar": false, "nearest_neighbours_Å": {"Mg–Pd": 2.69, "Pd–Pd": 2.72, "Pd–Bi": 2.75}, "neighbours": {"Mg": "10 Pd at 2.69 to 2.88 Å and 2 Mg at 3.06 Å [cuboctahedron]", "Pd1": "8 Pd at 2.77 to 2.89 Å, 3 Mg (2 at 2.77 and 1 at 2.88 Å) and 1 Bi at 2.86 Å [cuboctahedron]", "Pd2": "3 Mg (1 at 2.69 and 2 at 2.78 Å), 8 Pd at 2.72 to 2.88 Å and 1 Bi at 2.75 Å [cuboctahedron]", "Pd3": "3 Mg (1 at 2.71 and 2 at 2.75 Å), 7 Pd at 2.72 to 3.00 Å and 2 Bi at 3.00 Å [cuboctahedron]", "Pd4": "1 Mg at 2.69 Å, 9 Pd at 2.75 to 3.00 Å and 2 Bi at 2.84 Å [cuboctahedron]", "Bi": "12 Pd at 2.75 to 3.00 Å [cuboctahedron]"}, "lowest_mixture_of_other_formulas": [{"formula": "MgPd6Bi", "space_group": "P4/mmm", "share_of_atoms": 0.727, "formation_energy_eV_per_atom": -0.375, "structure_is_from": "Alexandria"}, {"formula": "MgPd2", "space_group": "Pnma", "share_of_atoms": 0.273, "formation_energy_eV_per_atom": -0.587, "structure_is_from": "the Materials Project"}], "energy_above_that_mixture_meV_per_atom": 26}, "notes_on_the_results": {"notes": ["The relaxed crystal is itself among the listed phases, one from Alexandria.", "No lower state came from starting with parallel spins."]}, "run_times": {"relaxation_and_ground_state": ["The learned potential PET-MAD, first guess at the structure, which DFT may not use (11 atoms): 11 s on 4 vCPUs (AMD EPYC).", "r²SCAN single point, 2 runs (11 atoms): 17 s (200 k-points, light settings) and 18 s (72 k-points, spin-polarised) on 4 vCPUs (AMD EPYC).", "r²SCAN single point, 3 runs (11 atoms): from 10 s (200 k-points, spin-polarised, light settings) to 14 s (540 k-points) on 16 vCPUs (AMD EPYC), summing to 35 s.", "r²SCAN relaxation (11 atoms, 225 k-points, 5 steps): 13 s on 16 vCPUs (AMD EPYC).", "r²SCAN single point with band energies (11 atoms, 280 k-points, bands at 348 k-points): 15 s on 16 vCPUs (AMD EPYC).", "r²SCAN single point with density of states (11 atoms, 135 k-points, 1,080-point k-mesh for the density of states): 14 s on 16 vCPUs (AMD EPYC).", "r²SCAN+SOC single point with density of states (11 atoms, 135 k-points, 1,080-point k-mesh for the density of states): 67 s on 16 vCPUs (AMD EPYC).", "Together these used 41 vCPU-minutes."]}}